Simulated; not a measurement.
{"formula": "V5RuGa2", "space_group": "P-4m2", "property": "relaxed structure and formation energy", "method": {"name": "r²SCAN", "program": "dft", "known_error": "On alloys and other crystals with few anions or none in our tests, it missed measured formation enthalpies by 0.05 eV per atom and volumes by 1.5% on average. Its competing phases and elements may have used one too. Put on one zero, their energies agreed within 0.13 meV per atom in nine of ten, but about one magnetic run in fifty ended in another state."}, "notes": ["A learned potential took the relaxation's first steps, and DFT finished it. No distortion of lower symmetry was looked for, except any that an order of spins or orbitals brings, so the crystal may be unstable against one.", "The hull is built from a list of measured and predicted phases of these elements, in the same method. Most of those were relaxed by a learned potential and then loosely by DFT, which in a few left the potential's cell as it was.", "In our tests the cohesive energies of 22 transition metals missed by 0.4 eV per atom on average, and a compound carries its elements' errors in proportion.", "The states at the Fermi level are averaged over about 0.1 eV.", "A label such as V1 counts that element's sites, in the structure's order.", "The formation energy is relative to bcc V, hcp Ru and α-Ga.", "Our list of phases has no other structure of this formula, so none was compared."], "caution": "Some of these results are doubtful; see the notes after them.", "structure": {"cell": {"a": 4.712, "c": 4.793}, "sites": [["V", "1a", 0, 0, 0], ["V", "4k", 0.2511, 0.5, 0.2508], ["Ru", "1d", 0, 0, 0.5], ["Ga", "2g", 0, 0.5, 0.7555]], "relaxed_in": "r²SCAN", "before_relaxation": {"source": "a guess, made by putting other elements into another crystal's structure, and relaxing or resizing it with learned potentials", "space_group": "P-4m2", "cell": {"a": 4.725, "c": 4.782}, "sites": [["V", "1a", 0, 0, 0], ["V", "4k", 0.2523, 0.5, 0.2548], ["Ru", "1d", 0, 0, 0.5], ["Ga", "2g", 0, 0.5, 0.7578]]}}, "values": {"formation_energy_eV_per_atom": -0.364, "energy_above_hull_meV_per_atom": 0, "cohesive_energy_eV_per_atom": 4.78, "band_gap_eV": 0.0, "states_at_fermi_level_per_eV_per_atom": 1.04, "unenhanced_sommerfeld_coefficient_mJ_per_K2_per_mol_of_atoms": 2.44, "density_g_per_cm3": 7.73, "volume_Å3_per_atom": 13.3, "magnetic_order": "ferromagnetic", "kind_of_order_is_decided_in_this_method": false, "net_moment_μB_per_formula_unit": 0.27, "dimensions_of_bonding": 3, "is_polar": false, "nearest_neighbours_Å": {"V–V": 2.35, "V–Ru": 2.4, "V–Ga": 2.63}, "neighbours": {"V1": "2 Ru at 2.40 Å, 4 Ga at 2.63 Å and 8 V at 2.90 Å", "V2": "8 V (2 at 2.35 to 2.37 and 6 at 2.90 to 2.92 Å), 4 Ga (2 at 2.63, 1 at 2.65 and 1 at 2.69 Å) and 2 Ru at 2.89 Å", "Ru": "10 V (2 at 2.40 and 8 at 2.89 Å) and 4 Ga at 2.66 Å", "Ga": "10 V (6 at 2.63, 2 at 2.65 and 2 at 2.69 Å) and 2 Ru at 2.66 Å [icosahedron]"}, "lowest_mixture_of_other_formulas": [{"formula": "V3Ga", "space_group": "Fm-3m", "share_of_atoms": 0.75, "formation_energy_eV_per_atom": -0.278, "structure_is_from": "our own calculations"}, {"formula": "Ru2VGa", "space_group": "Fm-3m", "share_of_atoms": 0.25, "formation_energy_eV_per_atom": -0.554, "structure_is_from": "the Materials Project"}], "energy_above_that_mixture_meV_per_atom": -17}, "notes_on_the_results": {"notes": ["The relaxed crystal is itself among the listed phases, one built by analogy with a form of V₅MoGa₂.", "The magnetic order is undecided, since the lowest states are too close to rank with confidence. DFT often gives a metal weak moments that the real one lacks, so this one's may not be real."]}, "run_times": {"relaxation_and_ground_state": ["The learned potential PET-OMat, first guess at the structure, which DFT may not use (8 atoms): 18 s on 4 vCPUs (AMD EPYC).", "r²SCAN single point, 9 runs: from 9 s (8 atoms, 288 k-points, light settings) to 2.0 min (16 atoms, 144 k-points, spin-polarised, light settings) on 4 vCPUs (AMD EPYC), summing to 5.9 min.", "r²SCAN single point, 2 runs (16 atoms, 144 k-points, spin-polarised, light settings): 47 to 53 s each on 16 vCPUs (AMD EPYC).", "r²SCAN relaxation (8 atoms, 360 k-points, spin-polarised, 6 steps): 25 s on 16 vCPUs (AMD EPYC).", "r²SCAN single point with band energies (8 atoms, 864 k-points, bands at 207 k-points, spin-polarised): 31 s on 16 vCPUs (AMD EPYC).", "Together these used 66 vCPU-minutes."]}}